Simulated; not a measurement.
{"formula": "Zr2Fe", "space_group": "I4/mcm", "property": "orbital make-up of the electronic states", "method": {"name": "r²SCAN, with Löwdin's projections of the states", "program": "our DFT code", "known_error": "In our tests on 61 crystals, our DFT code and VASP agreed within 0.05 eV on a centre and 1 point on a share nine times in ten, but another choice of orbitals often changes a share by 10 to 60% of itself, and typically moves a centre by 0.1 eV, or by 0.3 for an early metal's d and 0.7 for a metal's p."}, "notes": ["Our DFT code projects the states on free atoms' orbitals, made orthogonal by Löwdin's method, and our own script averages over energy, so counts and shares are approximate.", "A shell's centre is the mean energy of the middle 80% of its filled states, over all its element's atoms, and its marks are the means around their 10% and 90% points. Its count includes its share of the bonds, so a formally empty shell has one too.", "Energies are from the Fermi level, and states are counted down to −12 eV, or −17 for Zr 4d. A shell may have gaps between its marks, so its centre is a mean and needn't be a level. Weight in a distant band can pull a mark far out, and the centre too.", "Densities of states are of both spins, and are converged to about 5%, except beside narrow peaks and in dips. Those at the Fermi level are averaged over about 0.1 eV, so beside a steep edge they take in its tail.", "The rest of the states lies in shells that aren't named, such as most elements' outer s, or in no orbital, as between the atoms. Most metals' empty p shells aren't projected on, so their neighbours' counts and shares take in part of that weight.", "The remaining notes are on the crystal's structure and ground state.", "r²SCAN puts the magnetic metals Cr, Fe and Co too low in energy beside many of their compounds, so one that has been made can seem unstable, most of all where that element is among its competing phases.", "r²SCAN can give a metal moments that are too large, or that the real one lacks, and can choose the wrong order."], "caution": "The crystal's structure or ground state is in some doubt; see the notes after the results.", "values": {"filled_shells": {"Zr 4d": {"electrons_per_atom": 3.2, "centre_eV": -1.47, "lower_mark_eV": -3.3, "upper_mark_eV": -0.3}, "Fe 3d": {"electrons_per_atom": 6.8, "centre_eV": -2.33, "lower_mark_eV": -3.6, "upper_mark_eV": -0.7}}, "states_at_the_fermi_level_per_eV_per_atom": 1.25, "mean_states_per_eV_per_atom_in_ranges_from_the_fermi_level": {"−1.5 to 0 eV": 1.37, "−0.3 to 0 eV": 1.34, "0 to 0.3 eV": 1.16, "0 to 1.5 eV": 1.12}, "shares_at_the_fermi_level_percent": {"Zr 4d": 59, "Fe 3d": 25, "the rest": 16}, "states_at_the_fermi_level_per_eV_per_atom_of_its_element": {"Zr 4d": 1.11, "Fe 3d": 0.94}}, "structure": {"cell": {"a": 6.626, "c": 5.196}, "sites": [["Zr", "8h", 0.1642, 0.6642, 0], ["Fe", "4a", 0, 0, 0.25]], "relaxed_in": "r²SCAN", "starting_structure": "a measured one from the Crystallography Open Database"}, "ground_state": {"method": "r²SCAN", "program": "our DFT code", "energy_above_hull_meV_per_atom": 112, "magnetic_order": "ferromagnetic"}, "notes_on_the_results": {"notes": ["Within 1.5 eV of the Fermi level the density of states, per eV and atom and averaged over about 0.1 eV, is highest (1.70) at −0.55 eV. It stays above half of that from −1.63 to +0.33 eV. Within 1.5 eV of the Fermi level it is lowest (0.75) at +0.40 eV.", "The remaining notes are on the crystal's structure and ground state.", "Its cell's c ends 7% shorter than in the measured structure from which it began, which is beyond the usual error."]}, "run_times": {"this_property": ["Our DFT code, r²SCAN single point with density of states (6 atoms, 9×9×9 k-mesh, 16×16×16 k-mesh for the density of states, spin-polarised): 28 s on 16 vCPUs (AMD EPYC)."]}}